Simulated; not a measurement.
{"material": "amorphous Al₆₅Ta₃₅ oxide", "nominal_atomic_percent": {"Al": 22.81, "O": 64.91, "Ta": 12.28}, "how_its_cells_were_made": "The learned potential PET-MAD-S 1.6 cooled 6 melts of about 98 atoms (starting temperature 3900 to 4300 K) at 87 to 94 K/ps, with its pressure corrected to DFT's, to 45% of their starting temperature, and then to 300 K in a few ps. VASP, in r²SCAN+rVV10 without spin, then relaxed each glass's atoms and volume at 0 K. Springs kept the hot anions from pairing. So fast a quench leaves more disorder than a real glass has, and the composition may really crystallise or unmix.", "cell": "Number 5 of 6. One cell's values scatter about the glass's.", "atoms_in_the_cell": {"Al": 22, "O": 63, "Ta": 12}, "structure": {"method": "A learned potential's quench, last relaxed in r²SCAN+rVV10 by our DFT code.", "cubic_cell_side_angstrom": 10.622, "positions_angstrom": {"Al": [[4.48, 1.26, 7.39], [3.07, 7.03, 8.64], [1.27, 4.28, 4.2], [8.49, 2.82, 8.51], [5.52, 9.37, 8.27], [2.17, 3.21, 1.78], [9.72, 10.34, 5.36], [4.86, 1.13, 2.2], [6.23, 6.75, 8.25], [8.76, 8.75, 7.7], [10.12, 1.62, 0.42], [4.45, 5.63, 3.72], [5.19, 6.06, 0.64], [1.27, 1.3, 6.8], [7.71, 0.97, 2.79], [2.58, 9.57, 2.83], [7.2, 4.44, 10.39], [2.5, 5.77, 6.14], [6.54, 1.08, 9.85], [6.28, 3.83, 2.83], [8.99, 9.55, 0.04], [3.6, 1.5, 10.44]], "O": [[6.21, 5.85, 3.67], [6.64, 10.26, 2.44], [8.75, 10.11, 6.71], [2.31, 0.39, 10.12], [4.08, 9.94, 1.94], [4.67, 7.58, 7.95], [1.19, 0.06, 2.88], [1.08, 10.45, 7.69], [1.9, 2.6, 3.6], [3.52, 2.15, 1.47], [4.28, 1.12, 3.87], [4.26, 9.95, 7.05], [7.07, 8.36, 8.17], [8.47, 4.55, 8.93], [5.63, 8.2, 5.35], [2.4, 7.44, 6.91], [0.95, 5.91, 5.09], [4.99, 9.16, 9.92], [2.06, 8.07, 2.02], [9.66, 1.98, 9.45], [0.96, 5.33, 8.75], [9.94, 4.53, 6.79], [1.21, 2.73, 7.85], [5.96, 7.55, 1.25], [5.94, 4.49, 1.17], [10.28, 3.41, 4.2], [6.38, 2.1, 2.42], [5.14, 2.45, 6.23], [6.17, 5.8, 9.71], [3.0, 9.15, 4.49], [10.49, 10.49, 0.34], [3.77, 6.44, 5.08], [3.77, 2.32, 8.83], [0.58, 6.09, 0.62], [9.24, 6.75, 9.76], [0.32, 1.07, 5.35], [0.63, 2.41, 1.5], [3.24, 5.26, 7.81], [2.94, 1.41, 6.34], [1.89, 4.86, 2.57], [0.05, 8.89, 4.89], [8.98, 0.64, 4.03], [5.21, 0.9, 0.34], [7.47, 3.53, 4.12], [2.56, 4.09, 5.47], [8.26, 2.6, 6.79], [7.42, 10.32, 10.52], [5.9, 0.55, 8.31], [9.73, 9.16, 9.11], [10.08, 6.7, 2.94], [7.09, 2.72, 9.71], [3.53, 6.39, 10.36], [9.11, 1.53, 1.87], [8.75, 8.3, 1.2], [4.63, 3.88, 3.7], [8.39, 5.0, 1.02], [6.72, 5.98, 6.77], [1.92, 8.2, 9.43], [9.59, 7.27, 7.03], [4.04, 6.09, 2.11], [8.63, 5.66, 5.0], [8.26, 8.07, 4.67], [2.31, 3.82, 0.01]], "Ta": [[8.79, 3.74, 5.39], [0.13, 1.5, 3.28], [3.81, 2.52, 4.94], [3.82, 8.42, 5.93], [2.34, 3.84, 8.77], [5.72, 9.34, 1.0], [10.05, 7.17, 4.74], [2.28, 6.42, 1.28], [9.4, 6.55, 1.06], [9.85, 5.74, 8.24], [6.94, 6.83, 5.1], [1.04, 9.83, 9.41]]}}, "density": {"method": "The volume that VASP's r²SCAN+rVV10 gave after the learned potential's quench.", "known_error": "It was 4% from the measured density (root mean square) in 45 oxide glasses and dense films.", "g_per_cm3": 5.23}, "thermal_conductivity": {"method": "Calculated by the harmonic theory of Allen and Feldman, in r²SCAN+rVV10 without spin, by our plane-wave PAW DFT code. That relaxed the cell's atoms again at its volume, to 0.003 eV/Å, and found its force constants by perturbation theory, at 500 eV and Γ. They were interpolated to 4×4×4 wavevectors, with the long-ranged forces of the Born charges. A mode's diffusivity sums its couplings to the others by the heat flux, and we gave that sum's delta function a Gaussian's standard deviation of 1.4 meV, which is four spacings of the lower half of the modes. The modes have Bose–Einstein statistics, and the structure is frozen at every temperature. Anharmonicity, the long free paths of sound waves, any electrons' heat and a film's interfaces are left out.", "known_error": "It usually reads low, and it failed its check on films. For about 55 bulk oxide glasses at room temperature, it gave a median 0.8 of the measured value, and 0.65 to 1.1 for eight in ten. About a quarter of those were measured as diffusivities, which we multiplied by our own heat capacities. For 19 oxide and nitride films the median was 0.8 too, but that range was 0.5 to 1.6, and it predicted the changes between one laboratory's films no better than assuming none. In–Zn and In–Ga–Zn oxides read 0.45 to 0.75, and no oxide of Hf or Zr could be checked. Other temperatures are nearly unchecked, and the cold values can be much lower still, as Si₃N₄'s was at 100 K.", "at_300_k_w_per_m_k": 0.802, "along_x_y_and_z_at_300_k_w_per_m_k": [0.744, 0.789, 0.872], "by_temperature_w_per_m_k": {"100 K": 0.357, "150 K": 0.518, "200 K": 0.64, "250 K": 0.732, "300 K": 0.802, "400 K": 0.894, "500 K": 0.949, "600 K": 0.984}}, "dielectric_response": {"method": "Perturbation theory in r²SCAN+rVV10 by our DFT code, on a shifted 2×2×2 mesh, with the ions' part from the harmonic modes at Γ. One soft mode can dominate that part in a cell.", "known_error": "These weren't themselves checked against measurements. In 356 oxide cells both constants were a median 2% above those of a method in VASP, whose static constant erred by about 25% against measured oxides. That one was 1.6 to 1.8 times too high for five of nine films with much La or Zr, and only 0.4 to 0.6 of the four highest measured constants, those of Nb₂O₅, SrTa₂O₆, LaLuO₃ and a bismuth borate.", "electronic_dielectric_constant": 3.31, "static_dielectric_constant": 10.3, "mean_born_charges_e": {"Al": 2.99, "O": -2.03, "Ta": 5.15}}, "run_times": ["r²SCAN+rVV10 relaxation, perturbation theory with a field and Allen–Feldman sums in our DFT code (97 atoms): 425 s on 16 vCPUs (AMD EPYC)."]}